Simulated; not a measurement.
{"formula": "BaZnInSn2", "space_group": "I-4m2", "property": "relaxed structure and formation energy", "method": {"name": "r²SCAN", "program": "dft", "known_error": "On alloys and other crystals with few anions or none in our tests, it missed measured formation enthalpies by 0.05 eV per atom and volumes by 1.5% on average. Its competing phases and elements may have used any of our builds. Put on one zero, their energies agreed within 0.13 meV per atom in nine of ten, but about one magnetic run in fifty ended in another state."}, "notes": ["A learned potential took the relaxation's first steps, and DFT finished it. No distortion of lower symmetry was looked for, except any that an order of spins or orbitals brings, so the crystal may be unstable against one.", "The values with spin–orbit coupling rest on a further run, with no atom moved. All the others leave it out.", "The hull is built from a list of measured and predicted phases of these elements, in the same method. Most of those were relaxed by a learned potential and then loosely by DFT, which in a few left the potential's cell as it was.", "The states at the Fermi level are averaged over about 0.1 eV.", "Our list of phases has no other structure of this formula, so none was compared.", "r²SCAN puts grey tin, the reference for Sn, about 0.1 eV per atom too far below white tin, the metal (against the real difference in Mehl et al., arXiv:2010.07168). So a metal's formation energy can be about 0.1 eV too high for each Sn atom, as our fit to measured intermetallics also finds, with a wide scatter. That changes its energy above the hull only where elemental Sn is a competing phase."], "structure": {"cell": {"a": 5.125, "c": 11.092}, "sites": [["Ba", "2a", 0, 0, 0], ["Zn", "2c", 0, 0.5, 0.25], ["In", "2d", 0, 0.5, 0.75], ["Sn", "4e", 0, 0, 0.3704]], "relaxed_in": "r²SCAN", "before_relaxation": {"source": "a calculated one from the Alexandria database", "space_group": "I-4m2", "cell": {"a": 5.111, "c": 11.473}, "sites": [["Ba", "2a", 0, 0, 0], ["Zn", "2c", 0, 0.5, 0.25], ["In", "2d", 0, 0.5, 0.75], ["Sn", "4e", 0, 0, 0.3726]]}}, "values": {"formation_energy_eV_per_atom": -0.399, "energy_above_hull_meV_per_atom": 68, "cohesive_energy_eV_per_atom": 2.88, "band_gap_eV": 0.0, "states_at_fermi_level_per_eV_per_atom": 0.23, "unenhanced_sommerfeld_coefficient_mJ_per_K2_per_mol_of_atoms": 0.55, "density_g_per_cm3": 6.33, "volume_Å3_per_atom": 29.13, "magnetic_order": "none", "formation_energy_with_spin_orbit_eV_per_atom": -0.401, "band_gap_with_spin_orbit_eV": 0.0, "states_at_fermi_level_with_spin_orbit_per_eV_per_atom": 0.24, "dimensions_of_bonding": 3, "is_polar": false, "nearest_neighbours_Å": {"Sn–Sn": 2.88, "In–Sn": 2.89, "Zn–Sn": 2.89, "Ba–Zn": 3.78}, "neighbours": {"Ba": "4 Zn at 3.78 Å, 4 In at 3.78 Å and 10 Sn (8 at 3.90 and 2 at 4.11 Å)", "Zn": "4 Sn at 2.89 Å, 4 In at 3.62 Å and 4 Ba at 3.78 Å", "In": "4 Sn at 2.89 Å, 4 Zn at 3.62 Å and 4 Ba at 3.78 Å", "Sn": "1 Sn at 2.88 Å, 2 Zn at 2.89 Å, 2 In at 2.89 Å and 5 Ba (4 at 3.90 and 1 at 4.11 Å)"}, "lowest_mixture_of_other_formulas": [{"formula": "BaZn2Sn2", "space_group": "P4/nmm", "share_of_atoms": 0.5, "formation_energy_eV_per_atom": -0.467, "structure_is_from": "the Materials Project"}, {"formula": "BaIn4", "space_group": "I4/mmm", "share_of_atoms": 0.25, "formation_energy_eV_per_atom": -0.513, "structure_is_from": "the Materials Project"}, {"formula": "BaSn2", "space_group": "P-3m1", "share_of_atoms": 0.15, "formation_energy_eV_per_atom": -0.696, "structure_is_from": "the Materials Project"}, {"formula": "Sn", "share_of_atoms": 0.1}], "energy_above_that_mixture_meV_per_atom": 68}, "notes_on_the_results": {"notes": ["The formation energy is relative to bcc Ba, hcp Zn, tetragonal In and grey Sn.", "No moments survive from a start with parallel spins."]}, "run_times": {"relaxation_and_ground_state": ["The learned potential PET-MAD, first guess at the structure, which DFT may not use (5 atoms): 8 s on 4 vCPUs (AMD EPYC).", "r²SCAN single point, 4 runs (5 atoms): from 12 s (245 k-points, light settings) to 22 s (600 k-points) on 4 vCPUs (Intel Xeon), summing to 70 s.", "r²SCAN relaxation (5 atoms, 256 k-points, 6 steps): 33 s on 4 vCPUs (Intel Xeon).", "r²SCAN single point with band energies (5 atoms, 400 k-points, bands at 153 k-points): 40 s on 4 vCPUs (Intel Xeon).", "r²SCAN single point with density of states (5 atoms, 147 k-points, 1,176-point k-mesh for the density of states): 32 s on 4 vCPUs (Intel Xeon).", "r²SCAN+SOC single point with density of states (5 atoms, 147 k-points, 1,176-point k-mesh for the density of states): 27 s on 16 vCPUs (Intel Xeon).", "Together these used 19 vCPU-minutes."]}}